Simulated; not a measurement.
{"formula": "Ca3MnO4", "space_group": "Pmmm", "property": "refractive index and optical absorption", "method": {"name": "r²SCAN+U by independent particles, moved to HSE06's gap, without excitons, local fields, phonons or spin–orbit coupling", "program": "dft", "known_error": "We have no test on magnets, and in our tests on 54 other crystals with direct gaps over 1.2 eV, it missed the refractive index measured below the gap by 3% on average."}, "notes": ["In a magnet one shift for all transitions is crude, and those within an ion's own shell, which colour many such crystals, are missing.", "The onsets share the error of HSE06's gap. We have no test on such salts of divalent manganese, and in our tests on ten ionic halides without moments, to which it gave 4 to 6 eV, HSE06 was 1.1 to 2.6 eV narrower than the measured band gap.", "The remaining notes are on the crystal's structure and ground state.", "In our tests on oxides of divalent Mn or Ni, the gap in r²SCAN with a U was mostly too narrow, by up to 1.8 eV.", "r²SCAN+U can choose the wrong magnetic order, or give one to a crystal that really has none."], "values": {"refractive_index_at_long_wavelengths": 1.88, "electronic_permittivity": 3.54, "refractive_index_at_589_nm": 1.91, "refractive_index_at_589_nm_by_polarisation": {"along a": 1.91, "along b": 1.92, "along c": 1.91}, "birefringence_at_long_wavelengths": 0.012, "birefringence_at_589_nm": 0.014, "abbe_number": 38, "onset_of_direct_absorption_at_1_per_μm_eV": 5.05, "onset_above_band_gap_eV": 0.68, "onset_of_direct_absorption_at_10_per_μm_eV": 5.76, "direct_absorption_at_589_nm_per_μm": 0, "efficiency_of_an_ideal_solar_cell_0.5_μm_thick_by_direct_absorption_percent": 0.0}, "structure": {"cell": {"a": 3.324, "b": 4.726, "c": 6.64}, "sites": [["Ca", "1a", 0, 0, 0], ["Ca", "2t", 0.5, 0.5, 0.2563], ["Mn", "1c", 0, 0, 0.5], ["O", "1e", 0, 0.5, 0], ["O", "1g", 0, 0.5, 0.5], ["O", "2s", 0.5, 0, 0.2617]], "relaxed_in": "r²SCAN+U (U = 1.7 eV on Mn)", "starting_structure": "a calculated one from the Open Quantum Materials Database"}, "ground_state": {"method": "r²SCAN+U", "program": "dft", "energy_above_hull_meV_per_atom": 21, "magnetic_order": "antiferromagnetic"}, "notes_on_the_results": {"notes": ["Every transition is moved up by 0.97 eV, which makes the least direct gap 4.43 eV, as in HSE06. The band gap in HSE06 is 4.37 eV, and without phonons nothing is absorbed between the two.", "The transition across r²SCAN+U's least direct gap is forbidden or nearly so: its Kane energy 2|p|²/m is under 0.01 eV. The first transition at that point whose mean Kane energy is 1 eV or more lies 1.51 eV higher.", "Direct absorption that is under 1 per μm, but can still matter in a thick piece, begins at the least direct gap of 4.43 eV.", "Some polarisation reaches 1 per μm at 5.00 eV, and at 5.10 eV all of them do, a spread of 0.11 eV. By axis, it is first reached at 5.00 eV along a, 5.05 eV along b and 5.10 eV along c.", "Up to 11 eV, the mean ε₂, smoothed by 0.1 eV, has peaks of 3.8 at 6.9 eV and 3.9 at 8.3 eV."]}, "run_times": {"this_property": ["HSE06 single point with band energies (16 atoms, 32 k-points, bands at 1 k-point, spin-polarised): 22 s on 16 vCPUs (AMD EPYC).", "r²SCAN+U single point with independent-particle optics (16 atoms, 192 k-points, 48-point k-mesh for the optics, 156 bands, k·p interpolation between the k-points, spin-polarised): 61 s on 16 vCPUs (AMD EPYC).", "r²SCAN+U single point with independent-particle optics (16 atoms, 192 k-points, 1 k-point for the optics, 65 empty bands, spin-polarised): 30 s on 16 vCPUs (AMD EPYC).", "Together these used 30 vCPU-minutes."]}}